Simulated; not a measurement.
{"material": "amorphous H₃₁B₂₇C₂₃N₁₉ at 2.721 g/cm³", "nominal_atomic_percent": {"B": 27.0, "C": 23.0, "H": 31.0, "N": 19.0}, "how_its_cells_were_made": "Learned potentials (NEPs) cooled 6 melts of about 128 atoms (starting temperature 4000 K) at 140 to 560 K/ps, at the stated density. Of several coolings of each, the amorphous one of lowest energy was annealed by the learned potential PET-MAD. The amorphous ones were 6 from NEP89. VASP, in r²SCAN+rVV10 without spin, then relaxed each glass's atoms at 0 K. Springs hindered gas molecules from forming while it was hot, and where there is Si they also hinder any O from bonding to C or H. The density is an input. So fast a quench leaves far more dangling bonds than a real film has, and the composition may really crystallise or unmix.", "cell": "Number 6 of 6. One cell's values scatter about the glass's.", "atoms_in_the_cell": {"B": 35, "C": 29, "H": 39, "N": 24}, "structure": {"method": "A learned potential's quench, last relaxed in r²SCAN+rVV10 by our DFT code.", "cubic_cell_side_angstrom": 8.762, "positions_angstrom": {"B": [[8.64, 0.62, 4.86], [1.04, 6.15, 5.29], [3.38, 0.02, 4.82], [0.38, 2.52, 6.54], [1.59, 1.52, 4.46], [8.4, 7.12, 0.01], [5.43, 0.41, 6.96], [1.07, 7.99, 6.93], [3.71, 5.3, 0.5], [1.69, 6.09, 7.9], [3.6, 2.7, 2.22], [6.41, 4.21, 4.2], [3.16, 2.48, 5.76], [4.22, 2.25, 7.45], [8.58, 4.53, 8.04], [7.98, 2.49, 4.09], [7.31, 6.78, 2.07], [5.34, 5.78, 2.51], [4.69, 6.71, 1.02], [2.89, 6.58, 2.26], [4.55, 3.47, 0.13], [8.32, 7.2, 5.19], [2.58, 2.76, 7.35], [0.52, 6.66, 3.77], [4.19, 0.26, 0.33], [3.44, 4.74, 6.8], [5.92, 1.74, 1.5], [0.75, 3.93, 2.47], [4.29, 6.53, 8.02], [7.94, 0.82, 0.22], [7.72, 0.3, 7.11], [1.54, 8.41, 0.91], [4.83, 8.41, 2.84], [0.37, 1.35, 2.47], [6.68, 2.55, 7.68]], "C": [[5.02, 4.59, 6.75], [4.1, 2.9, 4.61], [5.33, 7.97, 6.02], [1.68, 5.62, 4.07], [2.76, 5.14, 1.7], [0.29, 0.57, 1.19], [4.21, 1.92, 3.47], [1.13, 4.71, 8.62], [0.78, 0.47, 3.62], [4.0, 4.26, 3.92], [7.48, 5.25, 4.38], [5.55, 5.86, 7.4], [3.97, 7.54, 5.53], [3.04, 4.1, 2.8], [1.35, 7.93, 3.39], [7.77, 3.04, 1.23], [6.42, 1.69, 5.25], [6.95, 6.48, 5.08], [6.2, 6.79, 6.39], [8.06, 5.88, 3.14], [6.16, 6.17, 1.21], [5.34, 3.33, 7.52], [2.03, 0.5, 6.81], [8.49, 2.76, 2.56], [1.72, 4.24, 3.58], [1.29, 4.9, 1.32], [2.38, 3.81, 6.27], [2.71, 2.13, 1.03], [6.48, 5.53, 8.6]], "H": [[1.39, 4.21, 6.09], [5.81, 8.35, 5.13], [4.15, 6.72, 4.84], [6.34, 6.92, 4.29], [8.39, 6.88, 1.25], [2.66, 6.1, 4.12], [7.56, 3.7, 6.28], [6.58, 1.77, 2.46], [5.85, 8.21, 3.42], [2.97, 0.44, 1.9], [6.41, 7.99, 8.56], [5.4, 4.59, 5.74], [1.66, 2.4, 1.14], [7.11, 3.89, 1.37], [3.72, 4.99, 4.67], [5.45, 3.65, 1.97], [8.58, 3.36, 0.58], [0.84, 5.85, 1.57], [8.36, 5.02, 2.54], [1.69, 3.61, 4.42], [2.18, 2.23, 3.78], [2.18, 7.86, 4.14], [4.72, 4.68, 0.35], [6.85, 0.44, 3.66], [8.49, 8.54, 1.7], [6.95, 7.26, 6.95], [7.76, 6.05, 7.15], [8.33, 4.81, 4.93], [5.41, 1.42, 5.04], [6.44, 4.45, 8.67], [5.98, 8.52, 1.26], [5.27, 1.92, 3.29], [3.34, 7.18, 6.31], [8.48, 1.07, 7.74], [7.27, 7.92, 2.39], [1.16, 1.62, 8.36], [1.79, 3.93, 8.39], [2.89, 0.32, 7.42], [5.0, 3.0, 5.14]], "N": [[8.56, 8.41, 6.06], [1.9, 7.6, 2.12], [4.6, 0.96, 7.88], [8.08, 3.41, 7.15], [1.42, 1.78, 7.38], [5.23, 0.4, 1.49], [2.82, 0.68, 0.91], [7.84, 5.81, 8.14], [3.23, 2.84, 8.65], [1.07, 7.49, 8.48], [6.82, 3.02, 4.9], [7.04, 2.0, 0.39], [5.32, 4.67, 3.43], [4.32, 6.93, 2.54], [7.3, 1.01, 4.37], [3.92, 0.5, 3.64], [0.35, 2.18, 5.17], [1.33, 6.58, 6.54], [7.39, 8.27, 8.41], [2.54, 1.0, 5.54], [6.65, 1.3, 6.7], [4.24, 7.66, 0.04], [3.12, 5.69, 7.86], [4.98, 2.93, 1.42]]}}, "density": {"method": "It's an input.", "g_per_cm3": 2.72}, "pressure": {"method": "The static pressure at that density, in r²SCAN+rVV10 by our DFT code.", "known_error": "It was within 1.5 GPa of VASP's in 19 films. It depends on the quench, and isn't a prediction of a deposited film's stress.", "caution": "Some of these results are doubtful; see the notes after them.", "gpa": 31.7, "notes_on_the_results": {"caution": ["At this density the quenched network is strongly compressed, so the values below aren't those of a film that is free of stress."]}}, "thermal_conductivity": {"method": "Calculated by the harmonic theory of Allen and Feldman, in r²SCAN+rVV10 without spin, by our plane-wave PAW DFT code. That relaxed the cell's atoms again at its volume, to 0.003 eV/Å, and found its force constants by perturbation theory, at 500 eV and the k-point (¼, ¼, ¼). They were interpolated to 4×4×4 wavevectors, with the long-ranged forces of the Born charges. A mode's diffusivity sums its couplings to the others by the heat flux, and we gave that sum's delta function a Gaussian's standard deviation of 2.6 meV, which is four spacings of the lower half of the modes. The modes have Bose–Einstein statistics, and the structure is frozen at every temperature. Anharmonicity, the long free paths of sound waves, any electrons' heat and a film's interfaces are left out.", "known_error": "It failed its check, and can read far too low. For 17 films of silicon nitride, silicon and carbon at room temperature, it gave a median 0.7 of the measured value, and 0.4 to 1.0 for eight in ten. It told them apart no better than one constant does. Hydrogenated silicon came out at a third of the measured value, and a bulk diamond-like carbon at under a tenth. Three carbon films read 0.8 to 1.5 at room temperature, and 0.4 to 0.9 at 100 K.", "cautions": ["Some of these results are doubtful; see the notes after them."], "at_300_k_w_per_m_k": 1.65, "along_x_y_and_z_at_300_k_w_per_m_k": [1.5, 1.86, 1.57], "by_temperature_w_per_m_k": {"100 K": 0.415, "150 K": 0.769, "200 K": 1.11, "250 K": 1.4, "300 K": 1.65, "400 K": 2.02, "500 K": 2.27, "600 K": 2.44}, "notes_on_the_results": {"cautions": ["In this cell, halving or doubling the Gaussian changes the value at 100 K by 29%."]}}, "dielectric_response": {"method": "Perturbation theory in r²SCAN+rVV10 by our DFT code, on a shifted 2×2×2 mesh, with the ions' part from the harmonic modes at Γ. One soft mode can dominate that part in a cell.", "known_error": "These weren't checked against measurements, and defect levels in a quenched cell's gap can inflate them. In 16 cells the electronic constant was a median 7% above that of a method in VASP, and the static one 11%.", "electronic_dielectric_constant": 5.64, "static_dielectric_constant": 7.89, "mean_born_charges_e": {"B": 1.64, "C": -0.43, "H": 0.05, "N": -1.94}}, "run_times": ["r²SCAN+rVV10 relaxation, perturbation theory with a field and Allen–Feldman sums in our DFT code (127 atoms): 494 s on 16 vCPUs (AMD EPYC)."]}